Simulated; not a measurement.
{"formula": "Zr2Ni6Zn", "space_group": "C2/m", "property": "orbital make-up of the electronic states", "method": {"name": "r²SCAN, with Löwdin's projections of the states", "program": "our DFT code", "known_error": "In our tests on 61 crystals, our DFT code and VASP agreed within 0.05 eV on a centre and 1 point on a share nine times in ten, but another choice of orbitals often changes a share by 10 to 60% of itself, and typically moves a centre by 0.1 eV, or by 0.3 for an early metal's d and 0.7 for a metal's p."}, "notes": ["Our DFT code projects the states on free atoms' orbitals, made orthogonal by Löwdin's method, and our own script averages over energy, so counts and shares are approximate.", "A shell's centre is the mean energy of the middle 80% of its filled states, over all its element's atoms, and its marks are the means around their 10% and 90% points. Its count includes its share of the bonds, so a formally empty shell has one too.", "In our tests against measurement (in arXiv:1505.05245 and arXiv:2007.11150), r²SCAN put the d states of Zn and Cd 1.6 to 3.2 eV too high.", "Energies are from the Fermi level, and states are counted down to −12 eV, or −17 for Zr 4d and Zn 3d. A shell may have gaps between its marks, so its centre is a mean and needn't be a level. Weight in a distant band can pull a mark far out, and the centre too.", "Densities of states are of both spins, and are converged to about 5%, except beside narrow peaks and in dips. Those at the Fermi level are averaged over about 0.1 eV, so beside a steep edge they take in its tail.", "The rest of the states lies in shells that aren't named, such as most elements' outer s, or in no orbital, as between the atoms. Most metals' empty p shells aren't projected on, so their neighbours' counts and shares take in part of that weight."], "structure": {"cell": {"a": 4.739, "b": 8.129, "c": 6.296, "beta": 105.62}, "sites": [["Zr", "4i", 0.3913, 0, 0.7213], ["Ni", "4e", 0.25, 0.25, 0], ["Ni", "8j", 0.1206, 0.1692, 0.3451], ["Zn", "2a", 0, 0, 0]], "relaxed_in": "r²SCAN", "starting_structure": "a calculated one, made by putting other elements into a structure from the Materials Project or the Crystallography Open Database and relaxing it with the learned potential PET-OMat"}, "values": {"filled_shells": {"Zr 4d": {"electrons_per_atom": 3.2, "centre_eV": -2.61, "lower_mark_eV": -5.0, "upper_mark_eV": -0.5}, "Ni 3d": {"electrons_per_atom": 8.9, "centre_eV": -1.99, "lower_mark_eV": -3.5, "upper_mark_eV": -0.7}, "Zn 3d": {"electrons_per_atom": 9.9, "centre_eV": -7.59, "lower_mark_eV": -7.8, "upper_mark_eV": -7.1}}, "states_at_the_fermi_level_per_eV_per_atom": 0.61, "mean_states_per_eV_per_atom_in_ranges_from_the_fermi_level": {"−1.5 to 0 eV": 1.7, "−0.3 to 0 eV": 0.7, "0 to 0.3 eV": 0.68, "0 to 1.5 eV": 0.6}, "shares_at_the_fermi_level_percent": {"Ni 3d": 56, "Zr 4d": 26, "the rest": 18}, "states_at_the_fermi_level_per_eV_per_atom_of_its_element": {"Zr 4d": 0.7, "Ni 3d": 0.51, "Zn 3d": 0.018}}, "ground_state": {"method": "r²SCAN", "program": "our DFT code", "energy_above_hull_meV_per_atom": 30, "magnetic_order": "none"}, "notes_on_the_results": {"notes": ["Within 1.5 eV of the Fermi level the density of states, per eV and atom and averaged over about 0.1 eV, is highest (3.05) at −1.05 eV. Within 1.5 eV of the Fermi level it is lowest (0.43) at the upper end of that range."]}, "run_times": {"this_property": ["Our DFT code, r²SCAN single point with density of states (9 atoms, 486 k-points, 3,179-point k-mesh for the density of states): 49 s on 16 vCPUs (AMD EPYC)."]}}